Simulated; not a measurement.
{"formula": "AgMgUS4", "space_group": "Imma", "property": "altermagnetism and spin splitting", "method": {"name": "r²SCAN", "program": "dft", "known_error": "Its classing of a given order agreed with a second analysis for all 137 antiferromagnets in our tests, so it is as sure as the calculated order and structure."}, "notes": ["The values leave out spin–orbit coupling.", "The remaining notes are on the crystal's structure and ground state.", "A partly filled 5f shell has several states in r²SCAN, and a calculation can end in one that is up to 0.1 eV per atom above the lowest, with another gap and another ranking of the magnetic orders.", "The moments on uranium are the spins alone, without the orbital moment, which opposes the spin and is usually as large or larger. The real moments on uranium, and their order, may be quite different, or they may vanish.", "r²SCAN puts the filled 5f levels of uranium too high and the empty ones too low, so the real gap may be much wider than r²SCAN's.", "With spin–orbit coupling a gap in r²SCAN is usually too narrow, so it needn't be nearer the real one than the gap without.", "r²SCAN can choose the wrong magnetic order, or give one to a crystal that really has none."], "caution": "The crystal's structure or ground state is in some doubt; see the notes after the results.", "structure": {"cell": {"a": 7.583, "b": 8.106, "c": 10.456}, "sites": [["Ag", "4e", 0, 0.25, 0.6588], ["Mg", "4c", 0.25, 0.25, 0.25], ["U", "4a", 0, 0, 0], ["S", "8h", 0, 0.0333, 0.2453], ["S", "8i", 0.2292, 0.25, 0.9971]], "relaxed_in": "r²SCAN", "starting_structure": "a calculated one from the Alexandria database"}, "values": {"is_altermagnet": false, "largest_spin_moment_within_a_sphere_μB": 1.23, "best_other_order_less_best_altermagnet_meV_per_magnetic_atom": -3.9}, "ground_state": {"method": "r²SCAN", "program": "dft", "energy_above_hull_meV_per_atom": 5, "magnetic_order": "antiferromagnetic"}, "notes_on_the_results": {"notes": ["In the calculated order, spins are opposed in all of the U–U pairs at 4.05 Å. The real crystal's pattern can be another.", "It isn't an altermagnet, since a translation takes one spin's atoms to the other's, which makes the two spins' bands the same at every k-point. Of the orders that were searched, the best altermagnet lies 3.9 meV per U higher. That compares the best order of each sort on the structure and k-points of the search's rougher runs, and so leaves out what each gains by relaxing.", "The remaining notes are on the crystal's structure and ground state.", "The ground state's band edges weren't searched for again with spin–orbit coupling, so its gap with that may be too wide."]}}